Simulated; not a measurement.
{"formula": "La3Ag4Sn2", "space_group": "C2/m", "property": "optical response and colour of a metal", "method": {"name": "r²SCAN", "program": "dft", "known_error": "In our tests on 21 metals, its reflectance near 633 nm missed the measured one by 4 percentage points in the median, but by 19 to 28 in copper, TiN and AuAl₂, and in an earlier test by 38 in VN."}, "notes": ["The spectrum is that of independent particles, without local fields or spin–orbit coupling. The free electrons' damping isn't calculated, but taken as 0.1 eV. The transitions between bands are smeared by 0.1 eV, and their lifetimes, which would smooth peaks and dips, are left out.", "A reflectance is a flat surface's at normal incidence, and the colour is that of its mirror reflection in daylight. They and ε are means over polarisations. The film is free-standing and has that mean ε, and the sunlight is AM1.5G. The sphere is far smaller than the wavelength, and a value for a range is a mean over photon energy.", "r²SCAN puts the filled d bands of Ag too high, so any transitions from them begin too low, in a true metal by some tenths of an eV. r²SCAN misplaces the f levels of La, so the transitions from or to them are unreliable.", "The lowest plasmon is taken as the first energy at which ε₁ rises through zero with an ε₂ under 2, or under 5 if that zero is sharp. The strongest peak of energy loss can lie far higher. Over 8 eV ε₁ often grazes zero, so the plasmon can be many eV wide, and another zero could have counted. Its energy hasn't been tested against measurement."], "structure": {"cell": {"a": 11.525, "b": 4.763, "c": 9.339, "beta": 111.88}, "sites": [["La", "2a", 0, 0, 0], ["La", "4i", 0.3389, 0, 0.3291], ["Ag", "4i", 0.0675, 0, 0.4046], ["Ag", "4i", 0.2845, 0, 0.9533], ["Sn", "4i", 0.3854, 0, 0.7209]], "relaxed_in": "r²SCAN", "starting_structure": "a calculated one from the Alexandria database"}, "values": {"unscreened_plasma_energy_of_free_electrons_eV": 2.28, "least_unscreened_plasma_energy_over_polarisations_eV": 1.42, "polarisation_of_plasmon_and_onset": "in the direction in which the crystal conducts best", "lowest_plasmon_eV": 11.6, "interband_onset_eV": null, "reflectance_percent": {"450 nm": 42, "550 nm": 52, "633 nm": 53, "650 nm": 53}, "permittivity_at_633_nm": {"ε1": -1.1, "ε2": 17}, "interband_ε2": {"0.5 eV": 34, "0.75 eV": 29, "1 eV": 33, "1.25 eV": 28, "1.5 eV": 25, "2 eV": 17, "3 eV": 8.1, "5 eV": 7.7}, "plasmonic_quality_−ε1/ε2_at_633_nm": 0.06, "colour_CIELAB": {"L*": 77, "a*": -3, "b*": 9, "C*": 10}, "sunlight_absorbed_by_an_opaque_piece_percent": 47, "daylight_through_a_10_nm_film_percent": 30, "width_of_hyperbolic_range_eV": 0.0, "absorption_of_a_small_sphere_in_water_um2_per_um3": {"400 to 700 nm": 22, "700 to 1350 nm": 5.3}, "mean_interband_ε2_from_800_to_2500_nm": 29}, "ground_state": {"method": "r²SCAN", "program": "dft", "energy_above_hull_meV_per_atom": 32, "magnetic_order": "none"}, "notes_on_the_results": {"notes": ["The free electrons' plasma energy is 2.28 eV (2.8 along b, 2.4 at 30° from c and 1.4 at 52° from a). The plasmon is given for light polarised in the direction in which the crystal conducts best. That polarisation's ε₁ first rises through zero at 0.51 eV, but with an ε₂ of 44 that is too damped to count as a plasmon. The lowest zero that is sharp, or has little loss, is the plasmon at 11.60 eV.", "Up to 8 eV, the mean ε₂ of the transitions between bands has a local peak of 9.8 at 4.2 eV. For light polarised in the direction in which the crystal conducts best, the ε₂ of the transitions between bands is already over 1 at 0.3 eV, the lowest energy that is looked at, so no onset is given. A clear window, in which it stays under 1 just above the plasmon, is looked for only where the plasmon lies under 5 eV.", "At 633 nm, by axis, ε is −4.3 + 18i at 50° from a, −1.1 + 16i along b and 2.1 + 17i at 28° from c. Depending on the polarisation, the reflectance runs from 50 to 56%, a contrast of 6 points.", "The absorption of a small sphere of it in water has no strong, clear peak between 0.5 and 5 eV, but rises to 66 μm² per μm³ by 5 eV. The sphere's plasmon needs ε₁ near −3.5 and a small ε₂.", "From 1.22 eV to 2.21 eV, ε₁ is negative for one polarisation and positive for another, and that is the widest of several such stretches. But to count as hyperbolic it has to be larger in size than ε₂ in both, and no such range is 0.05 eV wide. Within that stretch it comes nearest at 1.64 eV, where ε is −5.8 + 25i at 55° from c and 4.3 + 19i at 33° from a."]}, "run_times": {"this_property": ["r²SCAN single point with independent-particle optics (9 atoms, 240 k-points, 120-point k-mesh for the optics, 171 bands, k·p interpolation between the k-points): 3.0 min on 4 vCPUs (AMD EPYC)."]}}